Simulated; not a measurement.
{"formula": "Sc2Se3", "space_group": "C2/m", "property": "point defect", "of": {"defect": "interstitial Se"}, "method": {"name": "DD-RSH-CAM supercell at one k-point, with the atoms held where r²SCAN left them after a search in PBEsol, and corrected for its size", "program": "VASP 6.6.1, with our DFT code for the band gap and the permittivities, and pydefect 0.10.1 for the correction"}, "notes": ["Charges from 0 to −2 were calculated, in a supercell of 50 atoms whose images lie 10.9 Å apart. There, at one mean-value k-point, away from Γ, VASP relaxed eleven defect structures with PBEsol, and then, with r²SCAN, the best at each charge that the defect held. A relaxation stops, often at its first step in the second functional, once it is predicted to gain under 4 meV more in the first or 8 meV in the second, and that gain is counted. One that runs out of steps may have up to 50 meV left. The size correction (after Kumagai and Oba) uses a static permittivity of 22 to 24 by axis.", "Only its likeliest places were calculated, so a lower one may have been missed. Only the nearest neighbours are listed, so longer bonds may be left out."], "caution": "Some of these results are doubtful; see the notes after them.", "values": {"host_band_gap_eV": 1.65, "stable_charges": [0], "further_charges_may_be_stable": true, "transition_levels": []}, "structure": {"cell": {"a": 6.67, "b": 11.542, "c": 6.666, "beta": 109.55}, "sites": [["Sc", "2a", 0, 0, 0], ["Sc", "2d", 0, 0.5, 0.5], ["Sc", "4g", 0, 0.3339, 0], ["Se", "4i", 0.2565, 0, 0.7514], ["Se", "8j", 0.2487, 0.3362, 0.7553]], "relaxed_in": "r²SCAN", "starting_structure": "a calculated one from the Alexandria database"}, "ground_state": {"method": "r²SCAN", "program": "our DFT code", "energy_above_hull_meV_per_atom": 0, "magnetic_order": "none"}, "notes_on_the_results": {"notes": ["VASP then ran DD-RSH-CAM on one of the defect's structures and on the perfect cell, with the atoms held. Those are the states that were stable in r²SCAN or might become so, and the hybrid hasn't tested any other charge. The valence-band top is the perfect cell's highest level, moved by r²SCAN's step from its k-point to the true top, and the gap of 1.6 eV is DD-RSH-CAM's by our DFT code. DD-RSH-CAM's share of exact exchange falls from 100% at short range to 12% at long range, which is the inverse of the crystal's electronic permittivity, and is half way between at 0.4 Å.", "The defect is neutral at every Fermi level, with no level found in the gap. No positive state was found to be stable in the gap. No negative state was found to be stable in the gap.", "Counting from the valence-band top, the study from r²SCAN's energies, in HSE06's gap of 1.4 eV, has no level in the gap.", "At a charge of 0, it has 2 Se at 2.42 to 2.85 Å and 3 Sc at 2.63 to 2.83 Å, and one Se atom has moved 1.3 Å away from it.", "No run was made at a positive charge, since the search stops where PBEsol shows no level of the defect's own for more holes, so such a state isn't ruled out.", "Another form of this crystal is 2 meV per atom lower, so this one may be unstable to a distortion that this supercell can't hold.", "The remaining notes are on the crystal's structure and ground state.", "At its size, the gap in r²SCAN is typically 20 to 40% too narrow, by our tests, and can be under half the real one."], "on_the_method": {"known_error": "This sort of defect wasn't checked systematically, but donors' levels deeper than 0.1 eV were 0.4 eV from measured ones on average, and anion vacancies' 0.2 eV."}}, "run_times": {"this_property": ["Our DFT code, r²SCAN DFPT permittivity and Born charges with their ground state (10 atoms, 4×4×4 k-mesh, 6×6×6 k-mesh for the density and further k-points of its own for the field's response): 83 s on 16 vCPUs (AMD EPYC).", "Our DFT code, RPA@r²SCAN dielectric matrix at one q-point with its ground state (10 atoms, 3 k-points, 1,009 empty bands, 150 eV screening cutoff): 17 s on 16 vCPUs (AMD EPYC).", "Our DFT code, DD-RSH-CAM single point (10 atoms, 4×4×4 k-mesh): 96 s on 16 vCPUs (AMD EPYC).", "Our DFT code, r²SCAN single point (10 atoms, 36 k-points): 6 s on 4 vCPUs (AMD EPYC).", "Our DFT code, HSE06 single point (10 atoms, 4×4×4 k-mesh): 45 s on 16 vCPUs (AMD EPYC).", "Our DFT code, r²SCAN single point with band energies (10 atoms, 84 k-points, bands at 4 k-points): 13 s on 4 vCPUs (AMD EPYC).", "Our DFT code, r²SCAN DFPT Γ-point phonons, permittivity and Born charges with their ground state (10 atoms, 4×4×4 k-mesh, 6×6×6 k-mesh for the density and further k-points of its own for the field's response): 92 s on 16 vCPUs (AMD EPYC).", "pydefect, finite-size charge corrections, 6 runs: 2 to 3 s each on 4 vCPUs (AMD EPYC), summing to 16 s.", "Its runs, timed or not, include those on the perfect crystal, and the semilocal search for the defect's structures."]}}